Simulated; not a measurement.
{"formula": "C18H15BrF3NO", "space_group": "P1", "property": "relaxed structure and formation energy", "method": {"name": "r²SCAN+rVV10", "program": "dft", "known_error": "On molecular and organic crystals with hydrogen in our tests, none with a Hubbard U, it put 14 formation energies 0.1 eV per atom below their measured enthalpies, and made volumes 5% too small, on average. Its competing phases and elements may have used any of our builds. Put on one zero, their energies agreed within 0.13 meV per atom in nine of ten, but about one magnetic run in fifty ended in another state."}, "notes": ["The hull is built from a list of measured and predicted phases of these elements, in the same method. Most of those were relaxed by a learned potential and then loosely by DFT, which in a few left the potential's cell as it was.", "The formation energy leaves out zero-point energy, which matters with so much hydrogen, and in our tests those of compounds rich in N–H bonds lay 0.06 to 0.19 eV per atom below their measured enthalpies.", "The cohesive energy is relative to free atoms, and not to free molecules.", "An organic compound can lie far above the hull and still keep, since its bonds change only over high barriers.", "The groups are judged by their atoms' distances, and leave out bonds to metals.", "A label such as C1 counts that element's sites, in the structure's order.", "The formation energy is relative to graphite, H₂ molecules, O₂ molecules, N₂ molecules, solid Br₂ and F₂ molecules.", "Our list of phases has no other structure of this formula, so none was compared.", "In a crystal of molecules, the gap in r²SCAN+rVV10 was typically 35 to 45% narrower than by G₀W₀ in our tests."], "values": {"formation_energy_eV_per_atom": -0.253, "energy_above_hull_meV_per_atom": 237, "cohesive_energy_eV_per_atom": 5.01, "band_gap_eV": 3.71, "gap_is_direct": true, "least_direct_gap_eV": 3.71, "density_g_per_cm3": 1.68, "volume_Å3_per_atom": 10.08, "magnetic_order": "none", "covalent_groups_of_non_metals_per_formula_unit": {"C18H15BrF3NO": 1}, "dimensions_of_bonding": 0, "is_polar": true, "nearest_neighbours_Å": {"H–N": 1.02, "C–H": 1.08, "C–O": 1.23, "C–C": 1.33, "C–F": 1.34, "C–Br": 1.9}, "neighbours": {"C1, C3, C8, C9, C10, C11, C12, C16, C17 and C18": "1 H at 1.08 to 1.09 Å and 2 C at 1.33 to 1.48 Å (C–C–C 119 to 121°)", "C2": "2 H at 1.09 Å (107° apart) and 2 C at 1.51 and 1.53 Å (C–C–C 111°)", "C4": "1 O at 1.23 Å, 1 N at 1.35 Å and 1 C at 1.51 Å", "C5": "1 H at 1.09 Å and 2 C at 1.33 and 1.49 Å (C–C–C 127°)", "C6": "1 H at 1.10 Å and 3 C (1 at 1.49, 1 at 1.52 and 1 at 1.53 Å)", "C7": "3 C (1 at 1.39, 1 at 1.40 and 1 at 1.52 Å)", "C13": "2 C at 1.39 Å (122° apart) and 1 Br at 1.90 Å", "C14": "2 C at 1.40 Å and 1 N at 1.41 Å", "C15": "3 F (1 at 1.34 and 2 at 1.36 Å) and 1 C at 1.48 Å", "H1, H2, H3, H4, H5, H6, H7, H8, H9, H10, H12, H13, H14 and H15": "1 C at 1.08 to 1.10 Å", "H11": "1 N at 1.02 Å, facing 1 O at 1.89 Å (N–H···O 161°)", "O": "1 C at 1.23 Å", "N": "1 H at 1.02 Å and 2 C at 1.35 and 1.41 Å (C–N–C 127°)", "Br": "1 C at 1.90 Å", "F1, F2 and F3": "1 C at 1.34 to 1.36 Å"}, "lowest_mixture_of_other_formulas": [{"formula": "C", "share_of_atoms": 0.423}, {"formula": "CH4", "space_group": "I-43m", "share_of_atoms": 0.192, "formation_energy_eV_per_atom": -0.258, "structure_is_from": "the Materials Project"}, {"formula": "NH4Br", "space_group": "P-43m", "share_of_atoms": 0.154, "formation_energy_eV_per_atom": -0.6, "structure_is_from": "the Materials Project"}, {"formula": "(H3O)(HF)3F", "space_group": "P-1", "share_of_atoms": 0.141, "formation_energy_eV_per_atom": -1.541, "structure_is_from": "the Materials Project"}, {"formula": "(H3O)(HF)F", "space_group": "P2_1/c", "share_of_atoms": 0.09, "formation_energy_eV_per_atom": -1.46, "structure_is_from": "the Materials Project"}], "energy_above_that_mixture_meV_per_atom": 237}, "measured": ["Measured at 233 K: a = 5.017 Å, b = 8.347 Å, c = 10.439 Å, α = 101.21°, β = 102.19° and γ = 91.03° (Ikeda et al., Organic & biomolecular chemistry, 2016; COD 7155026). The relaxed volume is 6.0% smaller. In the measured cell, the relaxed fractional coordinates put every atom but H within 0.14 Å of its measured place, and every H within 0.30 Å. A measured place of H is often rough, above all where it was found with X-rays, which hardly see H and put it too near the atom that it is bonded to.", "Measured: volume 10.73 Å³/atom (233 K, diffraction)."], "structure": {"cell": {"a": 4.945, "b": 8.098, "c": 10.236, "alpha": 101.13, "beta": 101.77, "gamma": 90.75}, "sites": [["C", "1a", 0, 0, 0], ["C", "1a", 0.0109, 0.6832, 0.7278], ["C", "1a", 0.0191, 0.0409, 0.1403], ["C", "1a", 0.0486, 0.6239, 0.5833], ["C", "1a", 0.0877, 0.9942, 0.7259], ["C", "1a", 0.1769, 0.8503, 0.7936], ["C", "1a", 0.1896, 0.8963, 0.9458], ["C", "1a", 0.2273, 0.9782, 0.2276], ["C", "1a", 0.3966, 0.833, 0.0344], ["C", "1a", 0.4158, 0.8734, 0.1742], ["C", "1a", 0.5112, 0.3666, 0.1356], ["C", "1a", 0.5622, 0.4097, 0.2767], ["C", "1a", 0.6848, 0.436, 0.0675], ["C", "1a", 0.7842, 0.5213, 0.3483], ["C", "1a", 0.8089, 0.1461, 0.5649], ["C", "1a", 0.8651, -0.0034, 0.6283], ["C", "1a", 0.9078, 0.5457, 0.1366], ["C", "1a", 0.9582, 0.5882, 0.2777], ["H", "1a", 0.0407, 0.6, 0.0822], ["H", "1a", 0.091, 0.5875, 0.7856], ["H", "1a", 0.1297, 0.6751, 0.3323], ["H", "1a", 0.2232, 0.1075, 0.7624], ["H", "1a", 0.2428, 0.0116, 0.3367], ["H", "1a", 0.3903, 0.8299, 0.7813], ["H", "1a", 0.3383, 0.2803, 0.0805], ["H", "1a", 0.4267, 0.358, 0.3315], ["H", "1a", 0.5466, 0.7535, -0.0066], ["H", "1a", 0.5808, 0.8247, 0.2412], ["H", "1a", 0.6334, 0.5694, 0.5244], ["H", "1a", 0.7148, 0.8912, 0.5857], ["H", "1a", 0.7922, 0.693, 0.7316], ["H", "1a", 0.8379, 0.0509, 0.9328], ["H", "1a", 0.8712, 0.1221, 0.1811], ["O", "1a", 0.2797, 0.6256, 0.5557], ["N", "1a", 0.8126, 0.5711, 0.49], ["Br", "1a", 0.6125, 0.3825, 0.8737], ["F", "1a", 0.5509, 0.2002, 0.5686], ["F", "1a", 0.8203, 0.1109, 0.4313], ["F", "1a", 0.9878, 0.2783, 0.6241]], "relaxed_in": "r²SCAN+rVV10", "before_relaxation": {"source": "a measured one from the Crystallography Open Database", "space_group": "P1", "cell": {"a": 5.017, "b": 8.347, "c": 10.439, "alpha": 101.21, "beta": 102.19, "gamma": 91.03}, "sites": [["C", "1a", 0, 0, 0], ["C", "1a", 0.0043, 0.6925, 0.7319], ["C", "1a", 0.0146, 0.0427, 0.1373], ["C", "1a", 0.0389, 0.6339, 0.5919], ["C", "1a", 0.0878, 0.9955, 0.7312], ["C", "1a", 0.171, 0.855, 0.7992], ["C", "1a", 0.1821, 0.8992, 0.9479], ["C", "1a", 0.2141, 0.98, 0.2229], ["C", "1a", 0.3786, 0.8373, 0.0372], ["C", "1a", 0.3932, 0.8754, 0.173], ["C", "1a", 0.5131, 0.3761, 0.1513], ["C", "1a", 0.5615, 0.4212, 0.2894], ["C", "1a", 0.6791, 0.4427, 0.0843], ["C", "1a", 0.7747, 0.5312, 0.3589], ["C", "1a", 0.8174, 0.1437, 0.5754], ["C", "1a", 0.876, 0.0025, 0.6382], ["C", "1a", 0.8931, 0.5539, 0.1523], ["C", "1a", 0.9404, 0.598, 0.2894], ["H", "1a", 0.0047, 0.5988, 0.1055], ["H", "1a", 0.0674, 0.6108, 0.7845], ["H", "1a", 0.0865, 0.6728, 0.3365], ["H", "1a", 0.2031, 0.0903, 0.7657], ["H", "1a", 0.2285, 0.0088, 0.3154], ["H", "1a", 0.3619, 0.8369, 0.7919], ["H", "1a", 0.3675, 0.3011, 0.1038], ["H", "1a", 0.4482, 0.376, 0.3353], ["H", "1a", 0.5035, 0.7676, 0.0043], ["H", "1a", 0.5258, 0.8302, 0.2311], ["H", "1a", 0.6565, 0.5823, 0.5295], ["H", "1a", 0.7558, 0.9097, 0.6033], ["H", "1a", 0.8103, 0.7055, 0.7311], ["H", "1a", 0.8644, 0.0437, 0.9423], ["H", "1a", 0.8904, 0.1122, 0.171], ["O", "1a", 0.2658, 0.6326, 0.5635], ["N", "1a", 0.8047, 0.5828, 0.4992], ["Br", "1a", 0.6114, 0.3878, 0.8942], ["F", "1a", 0.5663, 0.1941, 0.5774], ["F", "1a", 0.8273, 0.1133, 0.4462], ["F", "1a", 0.9869, 0.2747, 0.6334]]}}, "notes_on_the_results": {"notes": ["DFT reaches this structure both by itself and after a learned potential has taken the relaxation's first steps. No distortion of lower symmetry was looked for, except any that an order of spins or orbitals brings, so the crystal may be unstable against one.", "Its volume ends 6% smaller than in the measured structure from which it began. The calculation leaves out thermal and zero-point expansion.", "The strongest bonds, judged by their lengths, form separate C₁₈H₁₅ONBrF₃ groups, and the shortest contact between those is H–O at 1.89 Å. Between atoms other than H it is O–N at 2.87 Å.", "No moments survive from a start with parallel spins.", "The band gap is direct, at Γ. The valence bands are as high at the zone-boundary point k = (0, 0.5, 0), to within 0.01 eV. Here k is in the reciprocal axes of the conventional cell."]}, "run_times": {"relaxation_and_ground_state": ["The learned potential PET-MAD, first guess at the structure, which DFT may not use (39 atoms): 40 s on 4 vCPUs (AMD EPYC).", "r²SCAN+rVV10 single point, 2 runs (39 atoms, 24 k-points, spin-polarised): 13 to 17 s each on 16 vCPUs (AMD EPYC).", "r²SCAN+rVV10 relaxation, 3 runs (39 atoms): from 26 s (96 k-points, 2 steps) to 30 s (24 k-points, 11 steps) on 16 vCPUs (AMD EPYC), summing to 83 s.", "r²SCAN+rVV10 single point with band energies, 2 runs (39 atoms, 30 k-points): 14 s (bands at 29 k-points) and 21 s (bands at 130 k-points) on 16 vCPUs (AMD EPYC).", "Together these used 42 vCPU-minutes."]}}